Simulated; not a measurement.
{"formula": "Li3Sr3Ni4N4", "space_group": "Immm", "property": "magnetic ground state among collinear orders", "method": {"name": "r²SCAN", "program": "dft", "known_error": "On metals of V to Ni other than oxides and halides in our tests, it told rightly whether a magnet has a net moment or is an antiferromagnet in 82 of 96, made strong magnets' net moments 14% too large on average, and gave moments to 13 of 22 that have no magnetic order. Its competing phases and elements may have used one too. Put on one zero, their energies agreed within 0.13 meV per atom in nine of ten, but about one magnetic run in fifty ended in another state."}, "notes": ["The moments are spins alone, and a site's is that within a sphere whose radius is about 0.4 of its atom's shortest bond.", "A label such as N2 counts that element's sites, in the structure's order."], "caution": "Some of these results are doubtful; see the notes after them.", "values": {"magnetic_order": "antiferromagnetic", "kind_of_order_is_decided_in_this_method": false, "net_moment_μB_per_formula_unit": 0.0, "site_moments_μB": {"Ni": [0.26, -0.26], "N2": [0.12, -0.12]}, "list_of_orders": [{"order": "the ground state's order (spins opposed in half of the Ni–Ni pairs at 3.50 Å)", "energy_meV_per_magnetic_atom": -10.4}, {"order": "no moments", "energy_meV_per_magnetic_atom": -3.9}, {"order": "parallel spins (0.4 μB on only half of the Ni)", "energy_meV_per_magnetic_atom": -0.1}, {"order": "parallel spins", "energy_meV_per_magnetic_atom": 0}]}, "structure": {"cell": {"a": 4.014, "b": 6.988, "c": 16.68}, "sites": [["Li", "2a", 0, 0, 0], ["Li", "4j", 0.5, 0, 0.1159], ["Sr", "2c", 0.5, 0.5, 0], ["Sr", "4i", 0, 0, 0.2817], ["Ni", "8l", 0, 0.2502, 0.1196], ["N", "4i", 0, 0, 0.12], ["N", "4j", 0.5, 0, 0.3836]], "relaxed_in": "r²SCAN", "starting_structure": "a calculated one from the Materials Project"}, "ground_state": {"method": "r²SCAN", "program": "dft", "energy_above_hull_meV_per_atom": 0}, "notes_on_the_results": {"notes": ["By their coarse meshes of k-points, the list's energies can be several meV off.", "The magnetic order is undecided, since the lowest states are too close to rank with confidence. One of them has a net moment of 0.6 μB per formula unit, and the values are for another. Spins are opposed in half of the Ni–Ni pairs at 3.49 Å and in none at 3.99 Å. The spins form (110) layers 1.7 Å apart, two up and two down. The pairs that N bridges at over 140° are Ni–N–Ni at 3.49 Å (177 to 180°), half opposed. DFT often gives a metal weak moments that the real one lacks, so this one's may not be real.", "This is the lowest state found from 18 collinear starts. The list's distances and energies, per Ni, are from rougher runs with fewer k-points, on the structure relaxed from parallel spins. With the two compared states relaxed and with the full k-points, this state lies 2.9 meV per Ni below the state that is the list's zero."]}}